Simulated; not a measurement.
{"formula": "GaNb4S8", "space_group": "F-43m", "property": "relaxed structure and ground state", "method": {"name": "PBEsol", "program": "VASP 6.6.1", "in_general": "The crystal is relaxed with density functional theory in VASP, a plane-wave PAW code, using PBEsol, a GGA functional, with spin. DFT starts from a learned potential's guess (PET-MAD or PET-OMat) where that lies near the starting structure, and from the starting structure too where the guess goes far. A few collinear magnetic orders are tried wherever a moment survives, and the relaxation keeps the starting symmetry unless such an order lowers it. All this is at 0 K, for perfectly ordered crystals, without zero-point energy, spin–orbit coupling, a Hubbard U or long-range dispersion forces. VASP gives the energies, forces and stresses, and our own optimiser moves the atoms and the cell, with the stress corrected for the finite cutoff."}, "structure": {"cell": {"a": 9.921}, "sites": [["Ga", "4a", 0, 0, 0], ["Nb", "16e", 0.3944, 0.3944, 0.3944], ["S", "16e", 0.1335, 0.1335, 0.1335], ["S", "16e", 0.6333, 0.6333, 0.6333]], "relaxed_in": "PBEsol", "starting_structure": "a measured one from the Crystallography Open Database", "before_relaxation": {"space_group": "F-43m", "cell": {"a": 9.985}, "sites": [["Ga", "4a", 0, 0, 0], ["Nb", "16e", 0.3946, 0.3946, 0.3946], ["S", "16e", 0.1329, 0.1329, 0.1329], ["S", "16e", 0.6328, 0.6328, 0.6328]]}}, "values": {"volume_Å3_per_atom": 18.78, "density_g_per_cm3": 4.75, "formation_energy_eV_per_atom": -1.089, "band_gap_eV": 0.0, "magnetic_order": "none"}, "measured": ["Measured at 293 K: a = 9.985 Å (Pocha et al., Journal of the American Chemical Society, 2005; COD 4100183). The relaxed volume is 1.9% smaller. In the measured cell, the relaxed fractional coordinates put every atom within 0.01 Å of its measured place."], "notes_on_the_results": {"notes": ["Relaxed GaNb₄S₈: space group F-43m, 13 atoms in the primitive cell, 18.78 Å³ per atom, 4.75 g/cm³", "Neighbours: Ga has 4 S at 2.29 Å [GaS₄ tetrahedron]. Nb has 6 S (3 at 2.40 and 3 at 2.62 Å) and 3 Nb at 2.96 Å [NbS₆ octahedron, angles 77 to 102°]. S1 has 1 Ga at 2.29 Å and 3 Nb at 2.62 Å. S2 has 3 Nb at 2.40 Å.", "Formation energy: −1.089 eV per atom, from α-Ga (space group Cmce), bcc Nb (space group Im-3m) and orthorhombic S₈ (space group Fddd).", "Magnetism: no moments. No lower state came from starting with parallel spins.", "Band gap (PBEsol): none, so it is a metal. The density of states at the Fermi level, averaged over about 0.1 eV, is 0.45 per eV per atom."]}, "run_times": {"this_calculation": ["VASP, PBEsol single point, 4 runs (13 atoms): from 41 s (5×5×5 k-mesh, light settings) to 2.8 min (5×5×5 k-mesh, spin-polarised, light settings) on 16 vCPUs, summing to 5.4 min.", "The learned potential PET-OMat, finite-difference Hessian to precondition DFT's relaxation (13 atoms): 9 s on 4 vCPUs (Intel Xeon).", "VASP, PBEsol relaxation (13 atoms, 5×5×5 k-mesh, 4 steps): 1.9 min on 16 vCPUs (AMD EPYC).", "VASP, PBEsol single point with band energies (13 atoms, 6×6×6 k-mesh, bands at 32 k-points): 2.0 min on 16 vCPUs (Intel Xeon).", "Together these used 2.5 vCPU-hours."]}}